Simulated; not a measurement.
{"formula": "Ag4CdGe2S7", "space_group": "Cc", "property": "vacancy", "of": {"defect": "S vacancy", "site": ["S", "4a", 0.1636, 0.3421, 0.5412], "charge": 0}, "method": {"name": "r²SCAN supercell, relaxed in a fixed cell", "program": "dft", "known_error": "In 25 pure metals the vacancy's energy was 0.3 eV from the measured one on average and up to 1.1 eV off, and five vacancies other than O's in compounds with a gap were 0.2 to 1.1 eV too low; no alloy or metallic compound was checked, and of magnetic compounds only two oxides, whose O vacancies were 0.3 and 0.9 eV too high."}, "notes": ["It is in a supercell of 84 atoms that repeats every 10.6 Å.", "In the compound the chemical potential of S is at most its element's, and wherever it is lower, the vacancy costs less by as much.", "Only the neutral defect was calculated, though in a crystal with a gap a charged one may cost less.", "An element's sites are numbered in the order in which the structure lists them.", "The remaining notes are on the crystal's structure and ground state.", "r²SCAN puts Cu's and Ag's filled d levels too high, so such a compound's gap is typically 0.6 to 1.1 eV too narrow, and can close."], "structure": {"cell": {"a": 17.568, "b": 6.834, "c": 10.588, "beta": 93.36}, "sites": [["Ag", "4a", 0, 0.1178, 0], ["Ag", "4a", 0.0683, 0.2998, 0.3547], ["Ag", "4a", 0.2182, 0.3148, 0.0744], ["Ag", "4a", 0.2752, 0.1703, 0.4543], ["Cd", "4a", 0.4275, 0.1697, 0.1657], ["Ge", "4a", 0.138, 0.1799, 0.711], ["Ge", "4a", 0.349, 0.3279, 0.7849], ["S", "4a", 0.046, 0.3245, 0.8143], ["S", "4a", 0.1098, 0.1252, 0.1656], ["S", "4a", 0.1636, 0.3421, 0.5412], ["S", "4a", 0.2445, 0.1722, 0.8571], ["S", "4a", 0.3185, 0.3591, 0.2557], ["S", "4a", 0.3895, 0.1852, 0.6127], ["S", "4a", 0.4398, 0.2917, 0.9379]], "relaxed_in": "r²SCAN", "starting_structure": "a calculated one from the Materials Project"}, "values": {"formation_energy_with_its_atom_put_in_its_element_eV": 1.27, "the_same_with_no_atom_moved_eV": 2.33, "element_as": "orthorhombic S₈ (space group Fddd)", "change_of_net_moment_muB": 0.0}, "ground_state": {"method": "r²SCAN", "program": "dft", "energy_above_hull_meV_per_atom": 4, "magnetic_order": "none"}, "notes_on_the_results": {"notes": ["Of the sites that DFT relaxed, the cheapest is S3.", "Relaxing moves the nearest atoms: 1 Ge by 0.48 Å inwards; 3 Ag by 0.46 to 0.92 Å inwards. The distances that shorten by 0.4 Å or more, to under 3.6 Å, are 2 Ag–Ag from 3.86 to 2.86 Å, 1 Ag–Ag from 4.31 to 2.89 Å, 1 Ag–Ge from 4.03 to 2.74 Å, 1 Ag–Ge from 3.98 to 3.00 Å and 1 Ag–Ge from 3.74 to 3.01 Å.", "The crystal's gap in r²SCAN is 1.15 eV, and the vacancy leaves no level deep in it, and no free electrons or holes. Its filled levels lie in the valence band or near it, so any electrons that it frees lie that low, which doesn't rule out a deep donor.", "A learned potential (PET-OMat) gave DFT its first guesses. It also pushed the atoms around this vacancy to look for other minima, and found three low ones. One of those led DFT to the form that counts. Such a search can miss a still lower one. From the undistorted crystal, DFT reached the same energy. Also relaxed: S3 from another pushed guess, 0.09 eV higher (its largest move is Ag's 0.81 Å and its shortest new contact is Ag–Ge at 2.76 Å); S2 from a pushed guess, 0.11 eV higher (its largest move is Ag's 1.06 Å and its shortest new contact is Ag–Ge at 2.71 Å); S3 from its first guess, 0.11 eV higher (its largest move is Ag's 0.94 Å and its shortest new contact is Ag–Ge at 2.62 Å); S2 from its first guess, 0.27 eV higher; S2 from another pushed guess, 0.30 eV higher; S3 from another pushed guess, 0.30 eV higher; S6 from a pushed guess, 0.35 eV higher; S2 from another pushed guess, 0.37 eV higher; S1 from a pushed guess, 0.37 eV higher; S5 from a pushed guess, 0.40 eV higher; S5 from another pushed guess, 0.42 eV higher; S6 from its first guess, 0.46 eV higher; and 13 more."]}, "run_times": {"this_property": ["The learned potential PET-OMat, relaxations of a supercell with a vacancy (83 atoms, 7 defect positions): 4.5 min on 16 vCPUs (Intel Xeon).", "r²SCAN relaxation in a fixed cell, 39 runs (4 k-points): from 48 s (83 atoms, 6 steps) to 2.8 min (83 atoms, 10 steps) on 16 vCPUs, summing to 58 min.", "r²SCAN single point, 87 runs (83 atoms): from 26 s (4 k-points) to 1.7 min (4 k-points, spin-polarised) on 16 vCPUs (AMD EPYC), summing to 91 min.", "r²SCAN single point, 2 runs (28 atoms): 31 s (12 k-points) and 52 s (24 k-points) on 4 vCPUs (AMD EPYC).", "Together these used 41 vCPU-hours.", "Its runs, timed or not, include those on the perfect crystal, but not any shared ones behind its element's energy."]}}